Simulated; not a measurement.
{"formula": "CaAgBiSe3", "space_group": "P2_1/m", "property": "band gap", "method": {"name": "HSE06, without phonons or spin–orbit coupling, but for the values that name the coupling", "program": "dft", "known_error": "In our tests on 56 compounds of Tl, Pb or Bi, HSE06 without spin–orbit coupling missed the measured gap by 0.5 eV on average, and was usually too wide."}, "notes": ["The change that spin–orbit coupling makes to the gap is from HSE06 made self-consistent with it.", "The gap with the coupling is the one to compare with measurement.", "In our tests on 16 gaps under 4 eV, HSE06 with the coupling was 0.2 eV narrower than measured on average, and it can be 1 eV narrower in an ionic crystal.", "Coordinates of k are in the reciprocal axes of the conventional cell."], "structure": {"cell": {"a": 8.362, "b": 4.109, "c": 9.124, "beta": 102.5}, "sites": [["Ag", "2e", 0.0887, 0.25, 0.0831], ["Ca", "2e", 0.1868, 0.25, 0.7437], ["Bi", "2e", 0.6737, 0.25, 0.6652], ["Se", "2e", 0.0888, 0.25, 0.3798], ["Se", "2e", 0.5811, 0.25, 0.3421], ["Se", "2e", 0.7416, 0.25, 0.0039]], "relaxed_in": "r²SCAN+rVV10", "starting_structure": "a calculated one from the Alexandria database"}, "values": {"band_gap_eV": 1.69, "gap_type": "indirect", "valence_top_at": "Γ", "conduction_bottom_at": "zone-boundary point k = (0.5, 0, −0.5)", "least_direct_gap_eV": 1.77, "least_direct_gap_at": "zone-boundary point k = (0.5, 0, −0.5)", "band_gap_with_spin_orbit_eV": 0.96, "least_direct_gap_with_spin_orbit_eV": 1.05}, "ground_state": {"method": "r²SCAN+rVV10", "program": "dft", "energy_above_hull_meV_per_atom": 80, "band_gap_eV": 1.32, "band_gap_with_spin_orbit_eV": 0.63, "magnetic_order": "none"}, "run_times": {"this_property": ["HSE06 single point with band energies, 2 runs (12 atoms): 14 s (12 k-points, bands at 1 k-point) and 37 s (48 k-points, bands at 3 k-points) on 16 vCPUs (AMD EPYC).", "HSE06+SOC single point with band energies (12 atoms, 12 k-points, bands at 1 k-point): 45 s on 32 vCPUs (AMD EPYC).", "Together these used 38 vCPU-minutes."]}}